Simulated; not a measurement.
{"formula": "PrZr2F11", "space_group": "Ibam", "property": "large polarons", "method": {"name": "r²SCAN, by Fröhlich's model and Feynman's solution of it, from the band masses, the Born charges and the vibrations at Γ", "program": "our DFT code", "known_error": "In our tests on six simple semiconductors and halides, the electrons' coupling lay within 20% of the value that follows from measurements in five (listed by Devreese, arXiv:cond-mat/0004497) and was half of it in CuCl (whose measured phonon we took from memory), and holes, edges of d or f bands and compounds of Pb, Bi or Po weren't tested; none of those tests used our PAW files with 4f in the core."}, "notes": ["With 4f held in the core, the band edges are those of the other electrons, and the real crystal may have a 4f level between them.", "Masses are in electron masses, at the polar phonons' energy from each band edge, and α is the Fröhlich coupling. The model leaves out short-range forces, which can trap a carrier whatever its α.", "Here k is in the reciprocal vectors of the cell that is given.", "The remaining notes are on the crystal's structure and ground state.", "Pr is calculated as trivalent, with its 4f electrons held in the core, so their moment and levels are left out. Its PAW file is pslibrary's, regenerated with an added f projector that was set by agreement with VASP.", "Pr's filled 4f level can really lie above the anions' bands, and narrow the gap greatly.", "The gap in r²SCAN is usually too narrow, unless a real 4f level lies inside it."], "structure": {"cell": {"a": 7.801, "b": 10.098, "c": 11.017}, "sites": [["Pr", "4a", 0, 0, 0.25], ["Zr", "8j", 0.1329, 0.3193, 0], ["F", "4d", 0.5, 0, 0], ["F", "8j", 0.13, 0.7193, 0], ["F", "16k", 0.1028, 0.1858, 0.1365], ["F", "16k", 0.2353, 0.0766, 0.3714]], "relaxed_in": "r²SCAN", "starting_structure": "a measured one from the Crystallography Open Database"}, "values": {"electron_frohlich_coupling": 8.99, "electron_polaron_binding_meV": null, "electron_polaron_mass_m_e": null, "hole_frohlich_coupling": 13.3, "hole_polaron_binding_meV": null, "hole_polaron_mass_m_e": null, "mean_longitudinal_polar_phonon_meV": 58}, "ground_state": {"method": "r²SCAN", "program": "our DFT code", "energy_above_hull_meV_per_atom": 10, "magnetic_order_without_4f_moments": "none"}, "notes_on_the_results": {"notes": ["ε∞ is 2.32 and ε₀ is 7.85, and 1/ε∞ − 1/ε₀, as a mean over directions, is 0.303. The longitudinal polar modes that screen most lie between 29 and 79 meV.", "Electrons, at Γ: the conductivity mass is 3.2, and α uses ⟨√m⟩² = 3.5, over 2 bands. Summed over the polar modes, α is 8.99, and with a mean phonon of 57 meV the length √(ħ/2mω) is 4.4 Å. The polaron is bound by 652 meV, and its mass is 380. With the band's anisotropy, the coupling adds to the polaron's mass, to first order, as α = 11.81 would in a round band. The bands' mixing, which is left out, would make the polaron heavier. By direction and band, the masses run from about 1.3 to 62 or more, so one mass stands for them only roughly. The polaron's binding and mass count as no value, since so strongly coupled a carrier may well trap itself and hop, which a large polaron's model doesn't describe. Many carriers would lie further from the edge than the band was followed, so the conductivity mass and the polaron's mass are rough.", "Holes, at a point near k = (0.75, 0, 0): the conductivity mass is 9.9, and α uses ⟨√m⟩² = 7.7. Summed over the polar modes, α is 13.25, and with a mean phonon of 58 meV the length √(ħ/2mω) is 2.9 Å. The polaron is bound by 1240 meV, and its mass is 5000. By direction and band, the masses run from about 3.4 to 12 or more, so one mass stands for them only roughly. The polaron's binding and mass count as no value, since so strongly coupled a carrier may well trap itself and hop, which a large polaron's model doesn't describe. Many carriers would lie further from the edge than the band was followed, so the conductivity mass and the polaron's mass are rough.", "Each band within 0.12 eV of an edge is calculated out to 0.4 Å⁻¹ from it, and interpolated smoothly between the calculated directions. The conductivity mass is from the carriers' mean squared speed in those bands, by Boltzmann's weights. Their kT is set to two fifths of the phonons' energy, so that a parabolic band's current would be carried at that energy.", "For the coupling and the range of masses, a band is taken as a parabola in each direction, which understates α and the polaron's mass where it flattens further out. Where it doesn't reach the phonons' energy, the parabola is fitted where it comes nearest to that, and is rough. In the coupling, a split-off band counts by its Boltzmann factor at 300 K, or is left out if it's over 0.04 eV away and flat in some direction. A polaron's mass is the conductivity mass times the factor that Feynman's whole solution gives for the ellipsoid that best fits its band."]}, "run_times": {"this_property": ["Our DFT code, r²SCAN DFPT Γ-point phonons, permittivity and Born charges with their ground state (28 atoms, 3×3×3 k-mesh): 12 min on 16 vCPUs (AMD EPYC).", "Our DFT code, r²SCAN single point with band energies, 2 runs (28 atoms, 3×3×3 k-mesh): 15 s (bands at 56 k-points) and 23 s (bands at 99 k-points) on 16 vCPUs (AMD EPYC).", "Our DFT code, r²SCAN single point with band energies (28 atoms, 3×3×3 k-mesh, bands at 1 k-point): 13 s on 4 vCPUs (AMD EPYC).", "Together these used 3.4 vCPU-hours."]}}